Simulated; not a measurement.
{"material": "amorphous SiO₂/largely crystalline HfO₂ with an oxide layer of 50% Eu and 50% Lu, at 10.9×10¹⁴ cations/cm²", "family": "thinner and thicker dipole layers between amorphous silica and largely crystalline hafnia", "design": {"dopant": "Eu", "codopant": "Lu", "share": 50, "cations": 12}, "added_cations_1e14_per_cm2": {"Eu": 5.44, "Lu": 5.44}, "method": "Learned potentials made this structure. NEP89 quenched the two films, and PET-MAD relaxed them, and then, with every mass set to 25 u, melted the middle of the stack at 5000 K, held it at 3200 K for 4.5 ps, cooled it to 1400 K in 9 ps and then to 100 K, and relaxed it. r²SCAN in VASP at 420 eV (PAW, Γ point, dipole correction) then relaxed it for up to 12 steps, towards 0.12 eV/Å. Atoms tagged 0 stayed where the potentials put them, and those tagged 2 moved as one body. A threshold shift is the vacuum step of a blank, which is the same stack with a layer of HfO₂, less this stack's. The learned potential is poor for open 4f shells, so it melted Y in place of Eu, and only the DFT relaxation tells the two apart. There Eu is trivalent, with its 4f electrons held in the core, so their levels are left out of the gap. Our DFT code has no PAW file of Eu, Gd or Yb with 4f in the core, so VASP calculated these cells. The undoped ones are our DFT code's. The blank's layer has as many cations as this one. What HSE06 adds to the blank is taken from a blank with eight. No cell was tested for whether bonds still join the silica to the hafnia.", "check_against_measurements": "At this dose the method failed its check. With La, Al and Y, mean shifts from the blank were 0.37 V off, where predicting no shift gives 0.29, though the three came out in the measured order. From the stack with no layer, which wasn't the check's zero, they were 0.20 V off. The measured values were interpolated or scaled from other doses, and the other elements and quantities are unchecked at this one. No measured shift was compared for Eu. No measured shift was compared for Lu.", "limits": "There is no silicon channel, gate metal or fixed charge, and the layer was put at the interface by hand. The potentials have no explicit long-range electrostatics. PET-MAD's energies favour large dipoles more than r²SCAN's do, so it probably exaggerates differences between layers. The slab's free faces can set its gap. The melt's height is fixed by an assumed volume for each oxide, which the added thickness mostly repeats.", "note": "This is one small glass. Its step scatters from glass to glass by 0.6 to 1.2 V, depending on the layer, so only the mean of many is a prediction. A state's shares are of its weight inside VASP's PAW spheres, and another division would give other shares.", "zero_of_the_shifts": "The blank only adds HfO₂ to HfO₂, which should shift nothing, yet its vacuum step lies 0.41 ± 0.05 V from that of the stack with no layer, for an unknown cause. So the zero of these shifts is unsure by about that much, and those from the blank were mostly more negative than the measured ones.", "threshold_shift_of_all_cells_V": {"mean": -0.545, "standard_error": 0.083, "cells": 128, "mean_from_the_stack_with_no_layer": -0.135}, "r2SCAN": {"vacuum_step_hafnia_less_silica_eV": -1.177, "slab_gap_eV": 3.867, "highest_filled_state_shares": {"O": 0.89, "Si": 0.0, "Hf": 0.01, "Eu": 0.08, "Lu": 0.01}, "lowest_empty_state_shares": {"O": 0.21, "Si": 0.05, "Hf": 0.08, "Eu": 0.08, "Lu": 0.57}, "threshold_shift_V": -0.059, "largest_force_left_eV_per_angstrom": 0.237, "dopants": {"Eu": {"effective_coordination_number": 5.01, "oxygen_bond_angstrom": 2.279, "share_of_its_oxygens_on_Si": 0.36, "share_of_its_oxygens_on_Hf": 0.52}, "Lu": {"effective_coordination_number": 5.21, "oxygen_bond_angstrom": 2.184, "share_of_its_oxygens_on_Si": 0.42, "share_of_its_oxygens_on_Hf": 0.5}}, "Si_O_Si_bridges": 40, "oxygens_on_one_Si": 16, "O_O_bonds": 0}, "structure_from_the_learned_potentials": {"cell_angstrom": [10.5, 10.5, 31.0], "elements": "O Si O O Si Si O O O O O Si O Si O Si O O Si O O O O Si Si O Si O Si O Si O O O Si Si O O Si O O O Si O Si O Si Si Si O O O Si Si O O O Si O O O O O O O Si O O O O O O O O O Hf Hf O O O O O O O O Hf O O O O O O O Hf O O O O O O Hf Hf O O O O Hf O Hf Hf O O O Hf Hf O O O O Hf O O O Hf O Hf O O O Hf Hf Hf O Hf O Hf O Hf Hf Hf Hf O O Hf O O O O O Eu O Eu Lu Eu Lu Eu O O O O O O Eu Lu O O Lu O Lu Eu O O O Lu", "tags": "100000110010011000101101101111001010101110010001001100001110001000001010212211122222122112221212211112211111122111121221112122222222221111221111111111111111111111111111111111", "positions_angstrom": [[8.425, 9.42, 9.851], [5.124, 1.172, 6.417], [5.323, 3.706, 8.755], [8.865, 1.651, 6.12], [7.66, 2.62, 6.639], [10.136, 1.412, 7.09], [10.28, 2.417, 13.226], [3.456, 0.483, 10.665], [8.237, 4.099, 6.386], [4.528, 6.225, 8.761], [0.852, 8.954, 16.104], [8.641, 9.618, 8.247], [7.549, 8.554, 5.395], [9.23, 1.46, 12.355], [3.371, 2.791, 11.879], [0.167, 6.698, 8.781], [8.772, 8.165, 7.545], [3.753, 8.69, 9.222], [2.741, 9.893, 9.597], [9.89, 0.076, 7.968], [10.18, 4.177, 10.281], [5.48, 3.121, 16.77], [0.75, 8.021, 7.985], [0.1, 5.283, 11.384], [3.011, 6.536, 17.233], [2.434, 0.303, 8.281], [7.153, 8.674, 10.939], [3.999, 7.742, 16.798], [3.136, 4.449, 11.746], [3.313, 4.568, 10.155], [5.025, 7.752, 8.805], [9.002, 6.321, 5.576], [6.188, 1.966, 10.472], [10.246, 2.674, 8.118], [2.448, 1.597, 11.295], [6.013, 2.256, 8.952], [1.474, 6.51, 16.632], [3.163, 4.462, 7.358], [10.383, 2.662, 9.794], [4.082, 5.01, 12.886], [1.872, 0.987, 12.688], [3.552, 1.296, 6.037], [1.809, 5.321, 7.055], [2.818, 6.571, 18.857], [9.44, 5.14, 6.605], [1.423, 5.681, 8.608], [2.34, 0.419, 6.671], [0.185, 7.5, 16.415], [8.935, 7.883, 5.936], [7.305, 10.165, 7.522], [1.406, 9.43, 10.344], [9.691, 7.676, 17.69], [4.047, 4.688, 8.75], [1.264, 8.144, 6.436], [5.156, 1.198, 8.055], [0.493, 4.634, 6.335], [6.262, 7.858, 9.854], [1.215, 1.885, 13.883], [9.395, 1.738, 10.736], [9.471, 5.82, 8.082], [0.996, 1.225, 6.265], [10.416, 8.448, 5.532], [1.599, 4.995, 11.925], [2.024, 6.709, 6.189], [6.22, 2.295, 5.927], [6.49, 9.203, 6.474], [7.465, 2.416, 8.243], [5.609, 8.139, 7.33], [10.491, 6.765, 10.421], [2.268, 9.375, 6.148], [1.374, 2.138, 10.224], [5.518, 10.246, 5.739], [4.328, 5.024, 25.555], [5.275, 2.942, 19.575], [6.812, 10.273, 23.787], [8.287, 3.274, 25.174], [6.322, 6.623, 21.387], [0.618, 7.071, 20.227], [8.952, 2.328, 16.901], [1.562, 3.27, 23.788], [4.33, 8.522, 25.552], [6.809, 3.274, 23.792], [9.534, 3.282, 23.587], [4.33, 1.523, 25.552], [5.705, 8.489, 21.947], [5.697, 5.024, 24.082], [4.287, 10.275, 23.595], [5.903, 6.536, 19.449], [0.422, 3.449, 18.641], [1.562, 6.77, 23.791], [1.888, 1.518, 25.602], [9.582, 1.525, 25.54], [6.862, 1.186, 18.086], [0.448, 5.021, 24.074], [8.017, 7.593, 20.573], [7.142, 8.524, 25.603], [1.887, 5.018, 25.604], [8.19, 1.613, 21.826], [2.914, 9.428, 18.575], [0.669, 10.211, 20.153], [9.647, 0.012, 21.466], [0.452, 8.519, 24.071], [4.283, 6.776, 23.596], [5.602, 1.482, 21.882], [7.392, 5.349, 17.599], [0.194, 1.782, 21.717], [6.967, 1.374, 20.182], [0.146, 4.88, 21.82], [5.007, 9.021, 17.983], [0.452, 1.52, 24.07], [7.142, 1.522, 25.602], [8.395, 10.451, 19.886], [5.27, 10.413, 19.632], [7.966, 7.071, 18.595], [4.253, 3.122, 21.42], [1.888, 8.521, 25.602], [8.167, 3.023, 19.718], [6.811, 6.773, 23.792], [1.564, 10.271, 23.785], [4.861, 1.673, 17.897], [3.002, 8.77, 21.457], [5.317, 4.908, 21.869], [9.58, 5.026, 25.548], [9.027, 3.487, 21.573], [9.582, 8.522, 25.543], [8.288, 6.772, 25.175], [4.282, 3.279, 23.597], [9.535, 6.774, 23.586], [7.14, 5.023, 25.605], [3.033, 3.269, 25.181], [8.288, 10.272, 25.172], [5.699, 1.523, 24.08], [9.538, 10.274, 23.586], [3.034, 10.269, 25.178], [10.32, 8.59, 22.03], [8.951, 4.053, 18.035], [2.831, 1.924, 17.733], [1.799, 8.604, 20.004], [3.034, 6.769, 25.181], [5.7, 8.524, 24.08], [4.376, 10.166, 21.487], [4.578, 10.493, 16.776], [7.981, 5.249, 21.803], [9.596, 6.7, 21.465], [8.245, 7.942, 11.844], [7.774, 1.639, 13.0], [8.343, 10.489, 15.646], [5.265, 1.961, 14.249], [6.254, 9.706, 11.715], [4.608, 3.95, 14.727], [9.939, 4.565, 16.286], [1.284, 5.151, 19.686], [8.814, 0.283, 17.696], [7.226, 2.061, 15.239], [9.84, 9.632, 14.653], [5.613, 1.141, 12.241], [9.627, 5.434, 12.605], [3.804, 5.169, 16.812], [6.939, 8.589, 17.808], [2.669, 3.744, 20.479], [6.988, 4.215, 14.72], [0.482, 0.813, 17.771], [1.533, 1.727, 19.731], [10.067, 8.882, 11.163], [2.026, 3.011, 14.697], [0.812, 0.839, 15.078], [2.203, 10.439, 16.821], [9.741, 7.362, 15.078], [0.718, 2.705, 16.595], [8.828, 5.329, 14.557], [3.203, 1.269, 21.104], [9.741, 10.397, 12.627], [9.338, 5.514, 19.44], [5.406, 4.789, 18.221]]}, "structure_after_r2SCAN": {"cell_angstrom": [10.5, 10.5, 31.0], "elements": "O Si O O Si Si O O O O O Si O Si O Si O O Si O O O O Si Si O Si O Si O Si O O O Si Si O O Si O O O Si O Si O Si Si Si O O O Si Si O O O Si O O O O O O O Si O O O O O O O O O Hf Hf O O O O O O O O Hf O O O O O O O Hf O O O O O O Hf Hf O O O O Hf O Hf Hf O O O Hf Hf O O O O Hf O O O Hf O Hf O O O Hf Hf Hf O Hf O Hf O Hf Hf Hf Hf O O Hf O O O O O Eu O Eu Lu Eu Lu Eu O O O O O O Eu Lu O O Lu O Lu Eu O O O Lu", "tags": "100000110010011000101101101111001010101110010001001100001110001000001010212211122222122112221212211112211111122111121221112122222222221111221111111111111111111111111111111111", "positions_angstrom": [[8.422, 9.399, 9.851], [5.124, 1.172, 6.417], [5.323, 3.706, 8.755], [8.865, 1.651, 6.12], [7.66, 2.62, 6.639], [10.136, 1.412, 7.09], [10.098, 2.454, 13.082], [3.348, 0.502, 10.695], [8.237, 4.099, 6.386], [4.528, 6.225, 8.761], [0.453, 8.998, 16.071], [8.641, 9.618, 8.247], [7.549, 8.554, 5.395], [9.019, 1.474, 12.284], [3.191, 2.835, 11.913], [0.167, 6.698, 8.781], [8.772, 8.165, 7.545], [3.753, 8.69, 9.222], [2.712, 9.882, 9.596], [9.89, 0.076, 7.968], [10.028, 4.185, 10.247], [5.062, 3.196, 16.729], [0.75, 8.021, 7.985], [-0.056, 5.292, 11.35], [2.573, 6.697, 17.242], [2.434, 0.303, 8.281], [7.16, 8.63, 10.936], [3.431, 7.94, 16.67], [2.993, 4.49, 11.682], [3.253, 4.519, 10.107], [5.025, 7.752, 8.805], [9.002, 6.321, 5.576], [6.154, 1.933, 10.467], [10.246, 2.674, 8.118], [2.308, 1.608, 11.324], [6.013, 2.256, 8.952], [0.991, 6.561, 16.743], [3.163, 4.462, 7.358], [10.259, 2.667, 9.787], [3.892, 5.136, 12.804], [1.716, 0.983, 12.702], [3.552, 1.296, 6.037], [1.809, 5.321, 7.055], [2.395, 6.882, 18.865], [9.44, 5.14, 6.605], [1.423, 5.681, 8.608], [2.34, 0.419, 6.671], [-0.263, 7.585, 16.432], [8.935, 7.883, 5.936], [7.305, 10.165, 7.522], [1.375, 9.388, 10.325], [9.208, 7.821, 17.67], [4.047, 4.688, 8.75], [1.264, 8.144, 6.436], [5.156, 1.198, 8.055], [0.493, 4.634, 6.335], [6.274, 7.831, 9.84], [0.956, 1.891, 13.835], [9.215, 1.747, 10.666], [9.471, 5.82, 8.082], [0.996, 1.225, 6.265], [10.416, 8.448, 5.532], [1.454, 5.004, 11.831], [2.024, 6.709, 6.189], [6.22, 2.295, 5.927], [6.49, 9.203, 6.474], [7.465, 2.416, 8.243], [5.609, 8.139, 7.33], [10.428, 6.78, 10.405], [2.268, 9.375, 6.148], [1.231, 2.121, 10.252], [5.518, 10.246, 5.739], [3.817, 5.044, 25.456], [4.851, 2.941, 19.5], [6.302, 10.292, 23.689], [7.776, 3.293, 25.076], [5.872, 6.634, 21.316], [0.201, 7.127, 20.247], [8.578, 2.328, 16.895], [1.052, 3.29, 23.69], [3.819, 8.542, 25.453], [6.299, 3.294, 23.693], [9.024, 3.301, 23.488], [3.82, 1.542, 25.453], [5.225, 8.509, 21.855], [5.187, 5.044, 23.983], [3.777, 10.295, 23.496], [5.477, 6.504, 19.389], [-0.019, 3.473, 18.541], [1.052, 6.789, 23.692], [1.377, 1.538, 25.503], [9.072, 1.545, 25.442], [6.434, 1.208, 17.959], [-0.062, 5.04, 23.975], [7.551, 7.606, 20.487], [6.631, 8.544, 25.504], [1.376, 5.037, 25.505], [7.71, 1.65, 21.712], [2.471, 9.634, 18.535], [0.149, 10.186, 20.07], [9.156, 0.012, 21.377], [-0.059, 8.539, 23.973], [3.773, 6.795, 23.498], [5.158, 1.498, 21.796], [6.97, 5.364, 17.512], [-0.289, 1.766, 21.66], [6.522, 1.424, 20.066], [-0.341, 4.887, 21.721], [4.544, 9.116, 17.895], [-0.058, 1.539, 23.972], [6.632, 1.542, 25.503], [7.92, 10.485, 19.792], [4.822, 10.471, 19.532], [7.483, 7.079, 18.522], [3.817, 3.138, 21.346], [1.377, 8.541, 25.504], [7.72, 3.084, 19.616], [6.301, 6.792, 23.694], [1.054, 10.29, 23.687], [4.418, 1.728, 17.808], [2.54, 8.854, 21.341], [4.859, 4.934, 21.803], [9.07, 5.045, 25.449], [8.556, 3.506, 21.49], [9.072, 8.541, 25.444], [7.778, 6.791, 25.077], [3.772, 3.298, 23.498], [9.024, 6.794, 23.488], [6.63, 5.042, 25.506], [2.522, 3.289, 25.082], [7.778, 10.291, 25.074], [5.189, 1.542, 23.982], [9.028, 10.293, 23.488], [2.524, 10.289, 25.08], [9.76, 8.611, 21.972], [8.555, 4.083, 17.945], [2.409, 1.995, 17.595], [1.373, 8.643, 19.882], [2.524, 6.789, 25.082], [5.19, 8.543, 23.981], [3.941, 10.201, 21.401], [4.16, 10.57, 16.676], [7.515, 5.26, 21.68], [9.131, 6.723, 21.374], [8.266, 7.92, 11.84], [7.588, 1.644, 12.992], [8.002, 10.464, 15.634], [4.916, 1.91, 14.2], [6.242, 9.63, 11.729], [4.24, 3.938, 14.638], [9.519, 4.548, 16.172], [0.89, 5.224, 19.55], [8.44, 0.299, 17.661], [6.863, 2.036, 15.265], [9.468, 9.651, 14.595], [5.414, 1.046, 12.205], [9.475, 5.438, 12.567], [3.38, 5.319, 16.938], [6.419, 8.56, 17.727], [2.286, 3.796, 20.374], [6.579, 4.19, 14.624], [0.084, 0.822, 17.664], [1.098, 1.708, 19.658], [10.052, 8.897, 11.181], [1.73, 3.025, 14.674], [0.449, 0.862, 15.001], [1.813, 10.478, 16.717], [9.336, 7.425, 15.071], [0.309, 2.716, 16.538], [8.396, 5.396, 14.445], [2.772, 1.316, 21.08], [9.556, 10.423, 12.564], [8.918, 5.594, 19.307], [5.017, 4.792, 18.192]]}, "run_times": ["melt and quench of 2 cells with the learned potential PET-MAD, 64 runs (174 atoms): 2,977 to 5,186 s each on 4 vCPUs (AMD EPYC, Intel Xeon).", "r²SCAN relaxation in VASP, 128 runs (174 atoms): 2,202 to 7,858 s each on 16 vCPUs (AMD EPYC, Intel Xeon).", "HSE06 single point in VASP, 4 runs (174 atoms): 1,638 to 2,605 s each on 16 vCPUs (AMD EPYC, Intel Xeon)."]}